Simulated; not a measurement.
{"series": "Ti(Cp)* + H* → Ti* + CpH* (CpH is cyclopentadiene, C5H6) (Cp is cyclopentadienyl, C5H5), on the clean faces of conductors", "what_changes": "the face", "about": "These values are gathered from the members' own records, and the series may have further members that aren't given here. A pair of members is compared in the methods that have both. The methods disagree on it if two put it in opposite orders, each by more than any stated margin, and it's otherwise too close to tell if one is within that margin. Signs are counted likewise. A percentage is null where the mean size is within the margin. Agreement between methods doesn't show that they're right.", "quantities": [{"quantity": "the reaction's energy, in eV", "methods_and_checks": ["Plane-wave PAW DFT. rev-vdW-DF2 made the structures and vibrations, from starts that learned potentials proposed, and r²SCAN+rVV10, optB88-vdW and RPBE are single points on those structures. optB88-vdW is close kin to rev-vdW-DF2, so their agreement shows little, and RPBE has no dispersion, so it binds large fragments too weakly. A star marks what is adsorbed. Each fragment is alone in its cell on a clean face, where a film that grows is crowded and rough. Energies are electronic, with no zero-point energy unless they say so. Against 9 binding energies of H, O and small molecules on Ru, Rh and Ir, derived from measurements, the mean absolute error was 0.33 eV (29% of the mean size) in rev-vdW-DF2, 0.49 (43%) in r²SCAN+rVV10, 0.33 (29%) in optB88-vdW and 0.29 (25%) in RPBE. In rev-vdW-DF2, all of them were too strong. RPBE's error is mostly that of NH₃ and two alkanes, which it binds too weakly or not at all. In rev-vdW-DF2, 7 differences between them of over 0.2 eV (0.61 on average) were 25% off, and 100% had the right sign. So rev-vdW-DF2 missed our pass mark (0.2 eV and 25%, with differences under 50% off and 85% right in sign). Trends between faces are barely tested. No measured case had a halogen, a precursor or a large ligand, or was on Mo or a compound. In all 26 whole reactions that were checked against tabulated enthalpies (of metal halides, carbonyls and RuO₄), all four methods put the way from the gaseous precursor to the film too far uphill, by a mean 1.6 to 1.9 eV a molecule (47% to 57% of the mean size). Their spread doesn't show this error, and how it's shared among the steps is unknown."], "members": [{"member": "Al₃Ti(110)", "rev-vdW-DF2": 2.15, "r²SCAN+rVV10": 2.37, "optB88-vdW": 2.1, "RPBE": 2.18}, {"member": "C49-TiSi₂(021)", "rev-vdW-DF2": 1.91, "r²SCAN+rVV10": 1.95, "optB88-vdW": 1.91, "RPBE": 2.05}, {"member": "C54-TiSi₂(111)", "rev-vdW-DF2": 2.13, "r²SCAN+rVV10": 2.15, "optB88-vdW": 2.06, "RPBE": 2.12}, {"member": "C54-TiSi₂(131)", "rev-vdW-DF2": 1.49, "r²SCAN+rVV10": 1.71, "optB88-vdW": 1.53, "RPBE": 1.71}, {"member": "TiN(100)", "rev-vdW-DF2": 1.95, "r²SCAN+rVV10": 2.55, "optB88-vdW": 1.97, "RPBE": 2.54}, {"member": "TiSi(210)", "rev-vdW-DF2": 2.18, "r²SCAN+rVV10": 2.37, "optB88-vdW": 2.19, "RPBE": 2.44}, {"member": "Ti₅Si₃(0001)", "note": "Ti(Cp)* has no spin in r²SCAN+rVV10, which would make the slab a stronger magnet. Its energy includes rev-vdW-DF2's change with spin less the clean slab's, of -0.05 eV. H* has no spin in r²SCAN+rVV10, which would make the slab a stronger magnet. Its energy includes rev-vdW-DF2's change with spin less the clean slab's, of -0.03 eV. H* had the program's warning on its electronic state: changed order, unconfirmed state. Ti* has no spin in r²SCAN+rVV10, which would make the slab a stronger magnet. Its energy includes rev-vdW-DF2's change with spin less the clean slab's, of -0.09 eV. CpH* has no spin in r²SCAN+rVV10, which would make the slab a stronger magnet. Its energy includes rev-vdW-DF2's change with spin less the clean slab's, of -0.01 eV. CpH* had the program's warning on its electronic state: unconfirmed state.", "rev-vdW-DF2": 1.86, "r²SCAN+rVV10": 2.07, "optB88-vdW": 2.03, "RPBE": 2.46}, {"member": "γ-TiAl(110)", "note": "Ti(Cp)* has a moment, but r²SCAN+rVV10 would make the whole slab a magnet. So that method ran without spin, and its energy includes rev-vdW-DF2's change with spin, of -0.03 eV. Ti* has a moment, but r²SCAN+rVV10 would make the whole slab a magnet. So that method ran without spin, and its energy includes rev-vdW-DF2's change with spin, of -0.03 eV.", "rev-vdW-DF2": 2.7, "r²SCAN+rVV10": 2.97, "optB88-vdW": 2.67, "RPBE": 2.68}], "agreement": {"margin": 0.05, "all methods but RPBE": {"on_each_member's_sign": {"agree": 8, "disagree": 0}, "on_each_pair's_order": {"agree": 18, "disagree": 4, "too_close_to_tell": 6}}, "all methods": {"on_each_member's_sign": {"agree": 8, "disagree": 0}, "on_each_pair's_order": {"agree": 16, "disagree": 6, "too_close_to_tell": 6}}, "r²SCAN+rVV10 against rev-vdW-DF2": {"on_each_member's_sign": {"agree": 8, "disagree": 0}, "on_each_pair's_order": {"agree": 20, "disagree": 3, "too_close_to_tell": 5}, "mean_difference": 0.221, "mean_absolute_difference_as_percent_of_the_mean_size": 10.8, "mean_absolute_difference_in_changes_between_members_as_percent_of_their_mean_size": 48.4}, "optB88-vdW against rev-vdW-DF2": {"on_each_member's_sign": {"agree": 8, "disagree": 0}, "on_each_pair's_order": {"agree": 21, "disagree": 1, "too_close_to_tell": 6}, "mean_difference": 0.0112, "mean_absolute_difference_as_percent_of_the_mean_size": 2.4, "mean_absolute_difference_in_changes_between_members_as_percent_of_their_mean_size": 20.9}, "RPBE against rev-vdW-DF2": {"on_each_member's_sign": {"agree": 8, "disagree": 0}, "on_each_pair's_order": {"agree": 17, "disagree": 5, "too_close_to_tell": 6}, "mean_difference": 0.226, "mean_absolute_difference_as_percent_of_the_mean_size": 11.4, "mean_absolute_difference_in_changes_between_members_as_percent_of_their_mean_size": 73.9}}}, {"quantity": "the barrier, as the rise from the reactants to the highest of them, the top and the products, in eV", "methods_and_checks": ["Plane-wave PAW DFT. rev-vdW-DF2 made the structures and vibrations, from starts that learned potentials proposed, and r²SCAN+rVV10, optB88-vdW and RPBE are single points on those structures. optB88-vdW is close kin to rev-vdW-DF2, so their agreement shows little, and RPBE has no dispersion, so it binds large fragments too weakly. A star marks what is adsorbed. Each fragment is alone in its cell on a clean face, where a film that grows is crowded and rough. Energies are electronic, with no zero-point energy unless they say so. Against 15 barriers of small molecules on Ru, Rh, Ir and NiAl, derived from measurements (three are those of functionals that match molecular beams, one of them RPBE), the mean absolute error was 0.41 eV (46% of the mean size) in rev-vdW-DF2, 0.50 (55%) in r²SCAN+rVV10, 0.35 (39%) in optB88-vdW and 0.16 (18%) in RPBE. On average rev-vdW-DF2 put the 7 from the gas 0.56 eV (77%) too low, the 5 splittings on the surface 0.29 eV (31%) too low and the 3 recombinations 0.28 eV (22%) too high. In rev-vdW-DF2, 29 differences between them of over 0.2 eV (0.87 on average) were 58% off, and 86% had the right sign. So rev-vdW-DF2 missed our pass mark (0.2 eV and 25%, with differences under 50% off and 85% right in sign). RPBE met it. Trends between faces are barely tested. No measured case had a halogen, a precursor or a large ligand, or was on Mo or a silicide. In all 26 whole reactions that were checked against tabulated enthalpies (of metal halides, carbonyls and RuO₄), all four methods put the way from the gaseous precursor to the film too far uphill, by a mean 1.6 to 1.9 eV a molecule (47% to 57% of the mean size). Their spread doesn't show this error, and how it's shared among the steps is unknown."], "members": [{"member": "Al₃Ti(110)", "rev-vdW-DF2": 2.85, "r²SCAN+rVV10": 3.07, "optB88-vdW": 2.76, "RPBE": 2.78}, {"member": "C49-TiSi₂(021)", "note": "On the lowest proposed path DFT couldn't converge this step's saddle, so the barrier is only an estimate, which may be too high or too low. ", "rev-vdW-DF2": 2.74, "r²SCAN+rVV10": 2.97, "optB88-vdW": 2.65, "RPBE": 2.43}, {"member": "C54-TiSi₂(111)", "note": "On the lowest proposed path DFT couldn't converge this step's saddle, so the barrier is only an estimate, which may be too high or too low. ", "rev-vdW-DF2": 2.58, "r²SCAN+rVV10": 2.65, "optB88-vdW": 2.49, "RPBE": 2.27}, {"member": "C54-TiSi₂(131)", "note": "On the lowest proposed path DFT couldn't converge this step's saddle, so the barrier is only an estimate, which may be too high or too low.", "rev-vdW-DF2": 2.53, "r²SCAN+rVV10": 2.77, "optB88-vdW": 2.5, "RPBE": 2.57}, {"member": "TiN(100)", "note": "The minimum just before the top, with the reactants side by side, lies 1.29 eV below them apart, so the barrier from there is that much higher.", "rev-vdW-DF2": 2.12, "r²SCAN+rVV10": 2.55, "optB88-vdW": 2.12, "RPBE": 2.63}, {"member": "TiSi(210)", "note": "On the lowest proposed path DFT couldn't converge this step's saddle, so the barrier is only an estimate, which may be too high or too low. The minimum just before the top, with the reactants side by side, lies 0.45 eV below them apart, so the barrier from there is that much higher.", "rev-vdW-DF2": 2.81, "r²SCAN+rVV10": 3.04, "optB88-vdW": 2.72, "RPBE": 2.83}, {"member": "Ti₅Si₃(0001)", "note": "On the lowest proposed path DFT couldn't converge this step's saddle, so the barrier is only an estimate, which may be too high or too low. Ti(Cp)* has no spin in r²SCAN+rVV10, which would make the slab a stronger magnet. Its energy includes rev-vdW-DF2's change with spin less the clean slab's, of -0.05 eV. H* has no spin in r²SCAN+rVV10, which would make the slab a stronger magnet. Its energy includes rev-vdW-DF2's change with spin less the clean slab's, of -0.03 eV. H* had the program's warning on its electronic state: changed order, unconfirmed state. Ti* has no spin in r²SCAN+rVV10, which would make the slab a stronger magnet. Its energy includes rev-vdW-DF2's change with spin less the clean slab's, of -0.09 eV. CpH* has no spin in r²SCAN+rVV10, which would make the slab a stronger magnet. Its energy includes rev-vdW-DF2's change with spin less the clean slab's, of -0.01 eV. CpH* had the program's warning on its electronic state: unconfirmed state. The top has no spin in r²SCAN+rVV10, which would make the slab a stronger magnet. Its energy includes rev-vdW-DF2's change with spin less the clean slab's, of -0.06 eV. The top had the program's warning on its electronic state: unconfirmed state. ", "r²SCAN+rVV10": 3.22, "optB88-vdW": 3.08, "RPBE": 3.47}, {"member": "γ-TiAl(110)", "note": "On the lowest proposed path DFT couldn't converge this step's saddle, so the barrier is only an estimate, which may be too high or too low. Ti(Cp)* has a moment, but r²SCAN+rVV10 would make the whole slab a magnet. So that method ran without spin, and its energy includes rev-vdW-DF2's change with spin, of -0.03 eV. Ti* has a moment, but r²SCAN+rVV10 would make the whole slab a magnet. So that method ran without spin, and its energy includes rev-vdW-DF2's change with spin, of -0.03 eV. The top has a moment, but r²SCAN+rVV10 would make the whole slab a magnet. So that method ran without spin, and its energy includes rev-vdW-DF2's change with spin, of -0.03 eV.", "rev-vdW-DF2": 2.95, "r²SCAN+rVV10": 3.21, "optB88-vdW": 2.88, "RPBE": 2.74}]}]}